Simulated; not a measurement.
{"formula": "Cs3Ca2CdCl9", "space_group": "P-3m1", "property": "relaxed structure and formation energy", "method": {"name": "r²SCAN+rVV10", "program": "dft"}, "notes": ["A learned potential took the relaxation's first steps, and DFT finished it. No distortion of lower symmetry was looked for, except any that an order of spins or orbitals brings, so the crystal may be unstable against one.", "The hull is built from a list of measured and predicted phases of these elements, in the same method. Most of those were relaxed by a learned potential and then loosely by DFT, which in a few left the potential's cell as it was.", "A label such as Cs1 counts that element's sites, in the structure's order.", "The formation energy is relative to bcc Cs, fcc Ca, hcp Cd and Cl₂ molecules.", "Our list of phases has no other structure of this formula, so none was compared.", "The gap of a halide in r²SCAN+rVV10 is typically 25 to 35% too narrow, by our tests."], "structure": {"cell": {"a": 7.516, "c": 9.21}, "sites": [["Cs", "1a", 0, 0, 0], ["Cs", "2d", "1/3", "2/3", 0.3354], ["Ca", "2d", "1/3", "2/3", 0.83], ["Cd", "1b", 0, 0, 0.5], ["Cl", "3e", 0.5, 0, 0], ["Cl", "6i", 0.1639, 0.8361, 0.6632]], "relaxed_in": "r²SCAN+rVV10", "before_relaxation": {"source": "a calculated one from the Alexandria database", "space_group": "P-3m1", "cell": {"a": 7.663, "c": 9.391}, "sites": [["Cs", "1a", 0, 0, 0], ["Cs", "2d", "1/3", "2/3", 0.3354], ["Ca", "2d", "1/3", "2/3", 0.8309], ["Cd", "1b", 0, 0, 0.5], ["Cl", "3e", 0.5, 0, 0], ["Cl", "6i", 0.1642, 0.8358, 0.6635]]}}, "values": {"formation_energy_eV_per_atom": -2.415, "energy_above_hull_meV_per_atom": 0, "cohesive_energy_eV_per_atom": 3.74, "band_gap_eV": 5.14, "gap_is_direct": false, "least_direct_gap_eV": 5.27, "density_g_per_cm3": 3.35, "volume_Å3_per_atom": 30.04, "magnetic_order": "none", "dimensions_of_bonding": 3, "is_polar": false, "nearest_neighbours_Å": {"Cd–Cl": 2.61, "Ca–Cl": 2.68, "Cs–Cl": 3.74}, "neighbours": {"Cs1": "12 Cl at 3.76 Å [CsCl₁₂ cuboctahedron]", "Cs2": "12 Cl (3 at 3.74, 6 at 3.76 and 3 at 3.78 Å) [CsCl₁₂ cuboctahedron]", "Ca": "6 Cl (3 at 2.68 and 3 at 2.69 Å) [CaCl₆ octahedron]", "Cd": "6 Cl at 2.61 Å [CdCl₆ octahedron]", "Cl1": "2 Ca at 2.68 Å (180° apart) and 4 Cs (2 at 3.76 and 2 at 3.78 Å)", "Cl2": "1 Cd at 2.61 Å, 1 Ca at 2.69 Å and 4 Cs (1 at 3.74 and 3 at 3.76 Å)"}, "lowest_mixture_of_other_formulas": [{"formula": "CsCaCl3", "space_group": "Pm-3m", "share_of_atoms": 0.667, "formation_energy_eV_per_atom": -2.691, "structure_is_from": "the Materials Project"}, {"formula": "CsCdCl3", "space_group": "P6_3/mmc", "share_of_atoms": 0.333, "formation_energy_eV_per_atom": -1.864, "structure_is_from": "the Materials Project"}], "energy_above_that_mixture_meV_per_atom": 0}, "notes_on_the_results": {"notes": ["Through its 6 Cl, Ca shares corners with 3 Ca (Ca–Cl–Ca 180°) and 3 Cd. Through its 6 Cl, Cd shares corners with 6 Ca. That count leaves out Cs.", "No moments survive from a start with parallel spins.", "The band gap is indirect, from A to Γ. The least direct gap lies at a point near k = (0, 0, 0.08). Here k is in the reciprocal axes of the conventional cell."], "on_the_method": {"known_error": "On compounds with a large volume per atom in our tests, it missed measured formation enthalpies by 0.06 eV per atom and volumes by 1.7% on average. Its competing phases and elements may have used any of our builds. Put on one zero, their energies agreed within 0.13 meV per atom in nine of ten, but about one magnetic run in fifty ended in another state."}}, "run_times": {"relaxation_and_ground_state": ["The learned potential PET-MAD, first guess at the structure, which DFT may not use (15 atoms): 10 s on 4 vCPUs (Intel Xeon).", "r²SCAN+rVV10 single point, 2 runs (15 atoms): 10 s (100 k-points) and 19 s (18 k-points, spin-polarised) on 4 vCPUs.", "r²SCAN+rVV10 relaxation (15 atoms, 18 k-points, 4 steps): 11 s on 4 vCPUs (AMD EPYC).", "r²SCAN+rVV10 single point with band energies (15 atoms, 18 k-points, bands at 24 k-points): 7 s on 16 vCPUs (AMD EPYC).", "r²SCAN+rVV10 single point with band energies, 2 runs (15 atoms, 18 k-points): 7 s (bands at 7 k-points) and 8 s (bands at 6 k-points) on 4 vCPUs (AMD EPYC).", "Together these used 6.2 vCPU-minutes."]}}